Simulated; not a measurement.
{"formula": "YFeGa3", "space_group": "Pm-3m", "property": "Bader charges", "method": {"name": "r²SCAN, with Bader's analysis of the density", "program": "our DFT code", "known_error": "In our tests on over 100 crystals, our DFT code's and VASP's mean charges of an element differed by 0.01 e in the median, and by about 0.3 e at most, in perchlorates, where our DFT code's match a calculation with all the electrons."}, "notes": ["Sites are numbered by element in the order of the structure's list, and are given only where an element's atoms differ by 0.05 e or more.", "A Bader charge is not an oxidation state: in a salt it's usually smaller, and in an alloy it also counts how the atoms share the space.", "Our own script averages the atoms' charges, and gives any maximum of the density on a bond between two like atoms of a non-metal or metalloid to those atoms.", "Electrons between the atoms, as in an electride, count as an atom's unless the density has a maximum there.", "The remaining notes are on the crystal's structure and ground state.", "r²SCAN puts the magnetic metals Cr, Fe and Co too low in energy beside many of their compounds, so one that has been made can seem unstable, most of all where that element is among its competing phases.", "r²SCAN can give a metal moments that are too large, or that the real one lacks, and can choose the wrong order."], "caution": "The crystal's structure or ground state is in some doubt; see the notes after the results.", "values": {"mean_charges_e": {"Y": 1.55, "Fe": -0.17, "Ga": -0.46}, "charges_of_unlike_sites_e": {"Ga1": -0.53, "Ga2": -0.45}, "mean_basin_volumes_Å3": {"Y": 15.1, "Fe": 14.8, "Ga": 18.8}}, "structure": {"cell": {"a": 6.371}, "sites": [["Y", "3c", 0, 0.5, 0.5], ["Fe", "3d", 0.5, 0, 0], ["Ga", "1b", 0.5, 0.5, 0.5], ["Ga", "8g", 0.2067, 0.2067, 0.2067]], "relaxed_in": "r²SCAN", "starting_structure": "a guess, made by putting other elements into another crystal's structure, and relaxing or resizing it with learned potentials"}, "ground_state": {"method": "r²SCAN", "program": "our DFT code", "energy_above_hull_meV_per_atom": 100, "magnetic_order": "antiferromagnetic"}, "notes_on_the_results": {"notes": ["The remaining notes are on the crystal's structure and ground state.", "A non-collinear magnetic order, of which none was calculated, is likely to be lower.", "In its magnetic order, a distortion shifts atoms by up to 0.05 Å, which is averaged out in the structure that is given."]}, "run_times": {"this_property": ["Our DFT code, r²SCAN single point with Bader charges (30 atoms, 216 k-points, spin-polarised): 2.5 min on 16 vCPUs (Intel Xeon)."]}}